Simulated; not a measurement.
{"formula": "BaZrSi2O7", "space_group": "P2_1/c", "property": "electric field gradients and quadrupole couplings", "method": {"name": "r²SCAN", "program": "dft", "known_error": "In our tests on 74 crystals, 83 quadrupole couplings of various elements lay typically 10% from the measured ones, and within 25% four times in five, though small ones can be far off."}, "notes": ["The gradients are for atoms at rest. Vzz is the tensor's principal value of largest size. A coupling is the size of eQVzz/h, for the isotope's tabulated quadrupole moment Q (Stone, IAEA, INDC(NDS)-0833, 2021). A site's number counts its element's sites in the structure's order.", "The remaining notes are on the crystal's structure and ground state.", "The gap in r²SCAN is typically 20 to 30% too narrow, by our tests."], "caution": "Some of these results are doubtful; see the notes after them.", "values": {"sites": {"Ba": {"Vzz_1e21_V_per_m2": 9.34, "asymmetry": 0.88, "isotope": "137Ba", "quadrupole_coupling_size_MHz": 53.3, "highest_NQR_line_MHz": 29.9}, "Zr": {"Vzz_1e21_V_per_m2": -4.3, "asymmetry": 0.22, "isotope": "91Zr", "quadrupole_coupling_size_MHz": 18.3, "highest_NQR_line_MHz": 5.43}, "Si1": {"Vzz_1e21_V_per_m2": 2.34, "asymmetry": 0.64}, "Si2": {"Vzz_1e21_V_per_m2": 1.85, "asymmetry": 0.65}, "O1": {"Vzz_1e21_V_per_m2": 4.91, "asymmetry": 0.31, "Vzz_axis": "towards a neighbouring Si", "isotope": "17O", "quadrupole_coupling_size_MHz": 3.04, "highest_NQR_line_MHz": 0.896}, "O2": {"Vzz_1e21_V_per_m2": 4.47, "asymmetry": 0.44, "Vzz_axis": "towards a neighbouring Si", "isotope": "17O", "quadrupole_coupling_size_MHz": 2.77, "highest_NQR_line_MHz": 0.801}, "O3": {"Vzz_1e21_V_per_m2": 4.8, "asymmetry": 0.41, "Vzz_axis": "towards a neighbouring Si", "isotope": "17O", "quadrupole_coupling_size_MHz": 2.97, "highest_NQR_line_MHz": 0.866}, "O4": {"Vzz_1e21_V_per_m2": 4.94, "asymmetry": 0.23, "Vzz_axis": "towards a neighbouring Si", "isotope": "17O", "quadrupole_coupling_size_MHz": 3.06, "highest_NQR_line_MHz": 0.909}, "O5": {"Vzz_1e21_V_per_m2": 4.96, "asymmetry": 0.48, "Vzz_axis": "towards a neighbouring Si", "isotope": "17O", "quadrupole_coupling_size_MHz": 3.07, "highest_NQR_line_MHz": 0.884}, "O6": {"Vzz_1e21_V_per_m2": 7.81, "asymmetry": 0.41, "Vzz_axis": "at 24° to its shortest bond (to Si)", "isotope": "17O", "quadrupole_coupling_size_MHz": 4.84, "highest_NQR_line_MHz": 1.41}, "O7": {"Vzz_1e21_V_per_m2": 4.79, "asymmetry": 0.42, "Vzz_axis": "towards a neighbouring Si", "isotope": "17O", "quadrupole_coupling_size_MHz": 2.96, "highest_NQR_line_MHz": 0.861}}}, "structure": {"cell": {"a": 7.942, "b": 8.282, "c": 10.142, "beta": 111.84}, "sites": [["Ba", "4e", 0.2199, 0.0251, 0.1995], ["Zr", "4e", 0.2432, 0.0131, 0.7539], ["Si", "4e", 0.1752, 0.7114, 0.9589], ["Si", "4e", 0.4452, 0.2448, 0.5454], ["O", "4e", 0.0191, 0.6014, 0.8463], ["O", "4e", 0.1443, 0.5996, 0.4082], ["O", "4e", 0.1879, 0.6946, 0.1209], ["O", "4e", 0.3134, 0.2216, 0.8833], ["O", "4e", 0.3441, 0.1358, 0.6258], ["O", "4e", 0.3673, 0.6504, 0.9451], ["O", "4e", 0.4934, 0.5877, 0.3671]], "relaxed_in": "r²SCAN", "starting_structure": "a guess, made by putting other elements into another crystal's structure, and relaxing or resizing it with learned potentials"}, "ground_state": {"method": "r²SCAN", "program": "dft", "energy_above_hull_meV_per_atom": 0, "magnetic_order": "none"}, "notes_on_the_results": {"notes": ["By Löwdin's projections, O4's p orbital along the axis of Vzz holds 1.62 electrons, and the two across it 1.75 each on average; O5's p orbital along the axis of Vzz holds 1.61 electrons, and the two across it 1.75 each on average; O6's p orbital along the axis of Vzz holds 1.59 electrons, and the two across it 1.79 each on average. These counts move charge from anions to cations, so they compare only between sites with like neighbours, and to about 0.03 electron. In our tests an imbalance of under 0.2 electron followed the gradient poorly.", "Where the asymmetry is near 1, Vzz's sign and axis say little."]}, "run_times": {"this_property": ["r²SCAN single point with electric field gradients (44 atoms, 72 k-points): 23 s on 16 vCPUs (AMD EPYC).", "r²SCAN single point (44 atoms, 72 k-points): 41 s on 16 vCPUs (AMD EPYC).", "Together these used 17 vCPU-minutes."]}}